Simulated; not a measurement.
{"step": "Ni(CH2CHCH2)2* + H* → Ni(CH2CHCH2)* + CH3CHCH2*", "covered_by": "H*, 9 in the cell, or 7.8 a nm²", "face": "NiSi₂(111)", "about": "Part of a network of reactions for the thermal atomic layer deposition of NiSi2 on itself. The slab was cut from the crystal at rev-vdW-DF2's lattice (a = 5.437 Å), and is 10.9 Å thick, with its lowest 50% of atoms held and Si outermost. In rev-vdW-DF2 it had the lowest surface energy of 18 endings of 9 low-index faces that aren't polar, each in its smallest cell, at chemical potentials midway between those of the film's equilibria with its two neighbouring solids. In rev-vdW-DF2's tests of this slab with Cl, CO and an adatom, a finer k-mesh than the energies' moved an energy of adsorption by up to 0.02 eV (2.5%), a wider cell (where the site was the same) by 0.009 eV (1.1%), and more held layers by 0.01 eV (1.2%), where the percentages are of those energies' mean size.", "method": "Plane-wave PAW DFT in our DFT code. rev-vdW-DF2 made the structures and vibrations, from starts that learned potentials proposed, and r²SCAN+rVV10, optB88-vdW and RPBE are single points on those structures. optB88-vdW is close kin to rev-vdW-DF2, so their agreement shows little. RPBE has no dispersion, so it binds large fragments too weakly, to the slab and to each other. A star marks what is adsorbed. Energies are electronic, with no zero-point energy unless they say so. PET-MAD ran with D3 dispersion. The slab is Ni36Si72, with its lowest 54 atoms held, in a cell of 1.15 nm² by 27.5 Å, with a dipole correction. Its k-mesh is 2×2 shifted for structures and 3×3 shifted for energies, which are extrapolated from a Gaussian smearing of 0.2 eV. Each energy had a search for lower electronic states. rev-vdW-DF2's also tested for a magnet, and the other methods have spin only where it found one. In a bond or a structure the slab's atoms are marked (s) and the layer's (l), and z is from the slab's highest atom under the layer alone. Atoms count as bonded within 1.22 times the sum of their covalent radii plus 0.1 Å, and hollows of different stacking aren't told apart. Wavenumbers are with the slab held still, so by the reduced mass the stretch of a bond to one of its atoms is too low, by up to about half where that atom is much the lighter. The layer is held still too, so the stretch of a heavy atom's bond to one of its light atoms can be several times too low. The layer's copies are spectators, and whatever the equation names is added to them. Every structure has that same count, which stay whole on the slab but are arranged anew, and its energy is taken against the layer alone, as its own search arranged it, which needn't be the lowest way. What is added can squeeze the spectators into the rest of a small cell, which can cost more than on a wide face at this coverage. Only a metal atom that is added, bare or in a complex, may bond to spectators, and not if one of its ligands is their like. Any other bond to one counts as another species, and so as another step. Whether such a layer would form, or last at a process's temperature, isn't tested here. Each reactant and product is at its lowest found, in a cell of its own with the whole layer. But Ni(CH2CHCH2)2* was sought by landing the free molecule, so a lower form may lie behind a barrier. A path may pass through such a form, and the values still count from the given one.", "the_layer_alone_in_rev-vdW-DF2": {"copies_by_their_bonds": {"H to 1 Si": 9}}, "search": "The learned potential PET-MAD began 64 scans, tried tops in 96 further arrangements of the spectators, and refined the lowest. DFT tried 3 of its lowest paths, and a lower one may exist. Moves between sites, of the spectators too, are taken to be faster than the step.", "known_errors": ["Against 15 barriers of small molecules on Ru, Rh, Ir and NiAl, derived from measurements (three are those of functionals that match molecular beams, one of them RPBE), the mean absolute error was 0.41 eV (46% of the mean size) in rev-vdW-DF2, 0.50 (55%) in r²SCAN+rVV10, 0.35 (39%) in optB88-vdW and 0.16 (18%) in RPBE. On average rev-vdW-DF2 put the 7 from the gas 0.56 eV (77%) too low, the 5 splittings on the surface 0.29 eV (31%) too low and the 3 recombinations 0.28 eV (22%) too high. In rev-vdW-DF2, 29 differences between them of over 0.2 eV (0.87 on average) were 58% off, and 86% had the right sign. So rev-vdW-DF2 missed our pass mark (0.2 eV and 25%, with differences under 50% off and 85% right in sign). RPBE met it. Trends between faces are barely tested. No measured case had a halogen, a precursor or a large ligand, or was on Mo or a silicide.", "In all 26 whole reactions that were checked against tabulated enthalpies (of metal halides, carbonyls and RuO₄), all four methods put the way from the gaseous precursor to the film too far uphill, by a mean 1.6 to 1.9 eV a molecule (47% to 57% of the mean size). Their spread doesn't show this error, and how it's shared among the steps is unknown.", "That check is of clean faces. Among spectators only two values were checked, water's binding among O on Ru and CO's barrier to burning among O on Rh (with 0.44 of a layer, against the measured 0.5), and the mean absolute error was 0.18 eV (20% of the mean size) in rev-vdW-DF2, 0.33 (37%) in r²SCAN+rVV10, 0.18 (21%) in optB88-vdW and 0.27 (30%) in RPBE. These are too few for a pass.", "A lower arrangement may exist. A fragment that is no step's reactant has seldom had such a start.", "Of 161 random states and tops on covered faces, a search twice as long from another seed found one lower by over 0.1 eV for 29 (18%), by 1.12 eV at most, and only a higher one for 25. It found one for 1 of the 2 that had none.", "In 14 random cases with no spin in the narrower cells, VASP's r²SCAN+rVV10 gave the saddles' heights over their two ends within 0.008 eV of this program's on average (1.0% of their mean size), and 0.04 eV at worst."], "outcome": "The top is a saddle that was converged on DFT's forces, with a negative curvature along its mode. DFT relaxations from its two sides gave the structures before and after it. Those could stop at 0.05 eV/Å, so either may be a shelf and no true minimum. It's the highest point of a path of several stages, not all of which DFT followed.", "top_above_the_reactants_eV": {"covered": {"rev-vdW-DF2": 0.38, "r²SCAN+rVV10": 0.47, "optB88-vdW": 0.36, "RPBE": 0.16, "range": "0.31 eV, 91% of their mean size (0.11 eV without RPBE)"}, "clean": {"rev-vdW-DF2": 0.65, "r²SCAN+rVV10": 0.81, "optB88-vdW": 0.68, "RPBE": 0.54}}, "rates": {"about": "By transition-state theory, at kT/h over the highest in free energy of the top and the two sides, with no tunnelling, diffusion or count of equivalent paths. Where two fragments meet, a constant is per site, and is to be multiplied by both coverages. The adsorbate's atoms vibrate harmonically on a rigid slab, with imaginary modes and those under 50 cm⁻¹ raised to that, which understates the entropy of what is loosely bound. They leave out the layer's own vibrations and the entropy of its arrangements. The products apart have no energy here, so no rise to them is counted.", "°C": [200, 300, 400], "forward": {"rev-vdW-DF2_zero_point_change_to_the_top_eV": 0.06, "rev-vdW-DF2_prefactor_over_the_top_at_300_°C_per_s": "1.1e+14", "log10_rate_constant_per_s": {"rev-vdW-DF2": [9.3, 10.2, 10.8], "r²SCAN+rVV10": [8.4, 9.4, 10.1], "optB88-vdW": [9.5, 10.4, 11.0], "RPBE": [11.7, 12.2, 12.5], "range": [3.3, 2.8, 2.4], "range_without_RPBE": [1.1, 1.0, 0.9]}}}, "in_rev-vdW-DF2": {"apart": {"Ni(CH2CHCH2)2*": "Ni to 1 Ni and 2 Si; C to 1 Si (×2)", "H*": "H to 1 Ni and 1 Si"}, "along_the_path": {"before": {"eV_against_the_top_on_the_structures_mesh": -0.3, "parting_Ni1–C5_Å": 2.04, "forming_C2–H18_Å": 1.1, "bonded": "Ni to 1 Ni and 2 Si; C to 1 Si (×2)"}, "top": {"eV_against_the_top_on_the_structures_mesh": 0.0, "parting_Ni1–C5_Å": 2.77, "forming_C2–H18_Å": 1.1, "bonded": "Ni to 1 Ni and 2 Si; C to 1 Si (×2)"}, "after": {"eV_against_the_top_on_the_structures_mesh": -0.72, "parting_Ni1–C5_Å": 4.69, "forming_C2–H18_Å": 1.11, "bonded": "Ni to 3 Ni and 4 Si; C to 1 Si"}}, "at_the_top": {"bonds_to_the_slab_Å": {"Ni1–Si(s)": [2.24, 2.31], "Ni1–Ni(s)": [2.49], "C7–Si(s)": [2.1], "C10–Si(s)": [1.93]}, "own_bonds_Å": {"C2–C5": 1.49, "C5–C7": 1.42, "Ni1–C13": 2.1, "C10–C13": 1.5, "Ni1–C15": 2.02, "C13–C15": 1.4}, "bader_charge_e": -0.91, "bader_charges_e": {"Ni1": 0.05, "C2": 0.02, "C5": -0.06, "C7": -0.39, "C10": -0.6, "C13": -0.09, "C15": -0.13}, "work_function_eV": {"the_layer_alone": 4.84, "with_it": 3.85}, "wavenumbers_cm-1": "105i 59 77 83 96 108 118 138 167 186 197 237 316 346 400 410 417 543 593 692 712 770 867 881 894 902 949 960 966 1017 1103 1149 1161 1204 1228 1336 1358 1365 1385 1406 1419 1443 1482 2878 2922 2943 2964 2974 3013 3024 3036 3043 3083 3095", "to_the_nearest_spectators_Å": ["H4–H(l) 2.32", "H12–H(l) 2.37", "H4–H(l) 2.45"], "structure_Å": "Ni1 0.00 0.00 1.39; C2 -1.03 -2.36 3.27; H3 -1.47 -2.89 4.14; H4 -0.83 -3.14 2.51; C5 -2.00 -1.34 2.76; H6 -1.86 -0.29 3.00; C7 -3.22 -1.73 2.15; H8 -3.55 -2.76 2.34; H9 -4.03 -1.00 2.21; C10 2.69 1.38 1.94; H11 2.55 2.43 2.27; H12 3.70 1.07 2.25; C13 1.66 0.49 2.57; H14 2.03 -0.49 2.89; C15 0.46 0.97 3.10; H16 0.24 2.04 3.05; H17 -0.05 0.42 3.89; H18 -0.07 -1.93 3.58; Ni(s) -1.05 -0.71 -0.75; Si(s) 0.88 -1.72 0.11; Si(s) -1.05 1.48 0.06; Si(s) -3.01 -1.83 0.06; Si(s) 2.72 1.43 0.02; H(l) -1.10 -5.20 1.49; H(l) 5.03 2.33 0.75; H(l) 0.88 -3.26 0.76"}}, "doubts": ["Some of these results are doubtful; see the notes after them."], "notes_on_the_results": {"doubts": ["The new bond has already formed in the minimum before this top. DFT didn't follow the way there, so the barrier may be too low.", "On the clean face, the new bond has already formed in the minimum before the top. DFT didn't follow the way there, so the barrier may be too low."]}, "run_times": ["a search for a fragment's layers with the learned potential PET-MAD (135 atoms): 2,853 s on 16 vCPUs (AMD EPYC).", "anneals by molecular dynamics, and relaxations with a learned potential, and not DFT (117 atoms): 87 s on one shared H100.", "relaxations with a learned potential, and not DFT (117 atoms): 1 s on one shared H100.", "rev-vdW-DF2 relaxation of a slab in our DFT code, 4 runs (117 atoms): 74 to 86 s each on 16 vCPUs (AMD EPYC).", "rev-vdW-DF2 single point on a slab in our DFT code, with a search for lower electronic states, 4 runs (117 to 135 atoms): 33 to 1,182 s each on 16 vCPUs (AMD EPYC, Intel Xeon).", "a search for a fragment's poses with the learned potential PET-MAD (125 atoms): 778 s on 16 vCPUs (AMD EPYC).", "a search for a step's saddles with the learned potential PET-MAD, 2 runs (126 to 135 atoms): 5,097 to 6,765 s each on 16 vCPUs (AMD EPYC, Intel Xeon).", "a search for a fragment's poses among spectators with the learned potential PET-MAD (134 atoms): 1,618 s on 16 vCPUs (Intel Xeon).", "rev-vdW-DF2 search for a saddle and its ends in our DFT code, with the learned potential PET-MAD choosing the steps (135 atoms): 2,107 s on 16 vCPUs (Intel Xeon).", "r²SCAN+rVV10 single point on a slab in our DFT code, with a search for lower electronic states, 2 runs (117 to 135 atoms): 342 to 357 s each on 16 vCPUs (Intel Xeon).", "optB88-vdW single point on a slab in our DFT code, with a search for lower electronic states, 2 runs (117 to 135 atoms): 148 to 199 s each on 16 vCPUs (Intel Xeon).", "RPBE single point on a slab in our DFT code, with a search for lower electronic states, 2 runs (117 to 135 atoms): 34 to 82 s each on 16 vCPUs (AMD EPYC, Intel Xeon).", "rev-vdW-DF2 force constants of an adsorbate by finite differences in our DFT code, 3 runs (135 atoms): 929 to 1,085 s each on 16 vCPUs (Intel Xeon)."]}